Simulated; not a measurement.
{"formula": "Na2PrHoS4", "space_group": "P2/m", "property": "band gap", "method": {"name": "HSE06, without phonons or spin–orbit coupling", "program": "our DFT code", "known_error": "In our tests on six semiconductors with 4f electrons in the core, HSE06's gap was narrower than the measured one, mostly an edge of absorption, by 0.35 eV on average and by up to 0.6."}, "notes": ["Real 4f levels can lie within the gap, and absorb light below it.", "Coordinates of k are in the reciprocal axes of the conventional cell.", "The remaining notes are on the crystal's structure and ground state.", "Pr and Ho are calculated as trivalent, with their 4f electrons held in the core, so those moments and levels are left out. Their PAW files are pslibrary's, regenerated with an added f projector that was set by agreement with VASP."], "structure": {"cell": {"a": 7.03, "b": 4.054, "c": 7.039, "beta": 109.44}, "sites": [["Na", "1a", 0, 0, 0], ["Na", "1e", 0.5, 0.5, 0], ["Pr", "1f", 0, 0.5, 0.5], ["Ho", "1g", 0.5, 0, 0.5], ["S", "2m", 0.2562, 0, 0.7345], ["S", "2n", 0.2673, 0.5, 0.2708]], "relaxed_in": "r²SCAN", "starting_structure": "a calculated one from the Alexandria database"}, "values": {"band_gap_eV": 3.08, "gap_type": "indirect, but nearly direct", "valence_top_at": "Γ", "conduction_bottom_at": "zone-boundary point k = (0.5, 0.5, −0.5)", "least_direct_gap_eV": 3.09, "least_direct_gap_at": "Γ"}, "ground_state": {"method": "r²SCAN", "program": "our DFT code", "energy_above_hull_meV_per_atom": 11, "band_gap_eV": 2.54, "magnetic_order_without_4f_moments": "none"}, "run_times": {"this_property": ["Our DFT code, HSE06 single point with band energies (8 atoms, 54 k-points, bands at 6 k-points): 46 s on 16 vCPUs (AMD EPYC)."]}}